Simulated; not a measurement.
{"formula": "TiMnRhSi", "space_group": "F-43m", "property": "electronic permittivity and Born charges", "method": {"name": "HSE06 perturbation theory, with the ions held, on the structure from r²SCAN", "program": "dft", "known_error": "In our tests of HSE06 on 19 crystals without moments, the electronic permittivity was typically 2% from the measured one, and at worst 35% too low."}, "notes": ["The indices and the reflectance, at normal incidence, hold well below the gap and above the vibrations, and the polarisability is by Clausius and Mossotti's relation.", "The structure's stability wasn't tested in HSE06.", "The remaining notes are on the crystal's structure and ground state.", "In an intermetallic compound, boride, carbide or silicide of a transition metal, the gap in r²SCAN can be too wide as well as too narrow."], "caution": "Some of these results are doubtful; see the notes after them.", "structure": {"cell": {"a": 5.856}, "sites": [["Ti", "4a", 0, 0, 0], ["Mn", "4c", 0.25, 0.25, 0.25], ["Rh", "4d", 0.75, 0.75, 0.75], ["Si", "4b", 0.5, 0.5, 0.5]], "relaxed_in": "r²SCAN", "starting_structure": "a calculated one from the Open Quantum Materials Database"}, "values": {"electronic_permittivity": 19.4, "refractive_index": 4.4, "principal_refractive_indices": [4.405, 4.405, 4.405], "birefringence": 0.0, "reflectance_below_the_gap": 0.397, "electronic_polarisability_Å3_per_formula_unit": 10.3, "electronic_permittivity_tensor": [[19.4, 0, 0], [0, 19.4, 0], [0, 0, 19.4]], "born_charges_e": [{"site": "Ti", "mean": 5.17}, {"site": "Mn", "mean": -4.39}, {"site": "Rh", "mean": -4.85}, {"site": "Si", "mean": 4.08}]}, "ground_state": {"method": "r²SCAN", "program": "dft", "energy_above_hull_meV_per_atom": 65, "magnetic_order": "none"}, "notes_on_the_results": {"notes": ["Where the gap without exact exchange is narrow or closed, as it is here, HSE06's electronic permittivity can be far off."]}, "run_times": {"this_property": ["HSE06 single point (4 atoms, 6×6×6 k-mesh): 9 s on 16 vCPUs (Intel Xeon).", "HSE06 DFPT permittivity and Born charges with their ground state (4 atoms, 6×6×6 k-mesh, further k-points of its own for the field's response): 24 s on 16 vCPUs (Intel Xeon).", "Together these used 8.8 vCPU-minutes."]}}